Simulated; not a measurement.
{"formula": "Co4Ni4Pt5", "space_group": "I4/m", "property": "plasma frequency and Fermi velocity", "method": {"name": "r²SCAN", "program": "The DFT code and BoltzTraP2 26.3.1", "known_error": "In our tests on 28 metals, its plasma frequencies missed the measured ones by 13% in the median and were mostly too high, most of all in the magnets Fe and FeSn, at 1.7 and 2.6 times the measured."}, "notes": ["BoltzTraP2 interpolated the bands from 3515 irreducible k-points. The sums over the Fermi surface are at 300 K, without spin–orbit coupling. The plasma frequency is Drude's, unscreened. All electrons are taken to have one mean free path λ, which isn't calculated. Correlations that make electrons heavier are left out.", "These are the figures of the magnetic order that is given, and can change much with that order.", "The remaining notes are on the crystal's structure and ground state.", "r²SCAN puts the magnetic metals Cr, Fe and Co too low in energy beside many of their compounds, so one that has been made can seem unstable, most of all where that element is among its competing phases.", "r²SCAN can give a metal moments that are too large, or that the real one lacks, and can choose the wrong order."], "values": {"plasma_frequency_eV": 4.27, "rms_fermi_velocity_1e5_m_per_s": 3.8, "resistivity_times_mean_free_path_1e-16_ohm_m2": 14.1, "lowest_plasma_frequency_eV": 4.24, "highest_plasma_frequency_eV": 4.34, "resistivity_times_mean_free_path_along_best_axis_1e-16_ohm_m2": 12.3, "resistivity_times_mean_free_path_along_worst_axis_1e-16_ohm_m2": 15.2, "spin_polarisation_of_current_percent": 57}, "structure": {"cell": {"a": 9.418, "c": 3.726}, "sites": [["Co", "8h", 0.1618, 0.2344, 0], ["Ni", "8h", 0.0689, 0.6127, 0], ["Pt", "2a", 0, 0, 0], ["Pt", "8h", 0.293, 0.4643, 0]], "relaxed_in": "r²SCAN", "starting_structure": "a calculated one from the Alexandria database"}, "ground_state": {"method": "r²SCAN", "program": "dft", "energy_above_hull_meV_per_atom": 46, "magnetic_order": "ferromagnetic"}, "notes_on_the_results": {"notes": ["The plasma frequency is 4.24 eV in the ab plane and 4.34 along c, with a root mean square of 4.27.", "The resistivity times λ is 15.2 × 10⁻¹⁶ Ω m² in the ab plane and 12.3 along c, with a harmonic mean of 14.1.", "The mean plasma frequency is 3.79 eV for the majority spin and 1.97 eV for the minority spin, which add in squares. In these sums the two spins have 0.13 and 0.48 states per eV and atom, with root-mean-square velocities of 7.29 and 1.98 × 10⁵ m/s. With one relaxation time, the current's spin polarisation is 57%, in favour of the majority spin."]}, "run_times": {"this_property": ["r²SCAN single point with band energies, 29 runs (13 atoms, 648 k-points, spin-polarised): from 25 s to 95 s (both of those: bands at 293 k-points) on 16 vCPUs, summing to 28 min.", "BoltzTraP2, band interpolation and Boltzmann transport, 4 runs (13 atoms): from 27 s (20 bands, 96 irreducible k-points) to 41 s (22 bands, 1,311 irreducible k-points) on 4 vCPUs (AMD EPYC), summing to 2.1 min.", "BoltzTraP2, band interpolation and Boltzmann transport (13 atoms, 22 bands, 3,515 irreducible k-points): 69 s on 32 vCPUs (Intel Xeon).", "Together these used 8.1 vCPU-hours."]}}